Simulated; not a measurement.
{"formula": "VFe4Rh", "space_group": "Cmmm", "property": "Bader charges", "method": {"name": "r²SCAN, with Bader's analysis of the density", "program": "our DFT code", "known_error": "In our tests on over 100 crystals, our DFT code's and VASP's mean charges of an element differed by 0.01 e in the median, and by about 0.3 e at most, in perchlorates, where our DFT code's match a calculation with all the electrons."}, "notes": ["Sites are numbered by element in the order of the structure's list, and are given only where an element's atoms differ by 0.05 e or more.", "A Bader charge is not an oxidation state: in a salt it's usually smaller, and in an alloy it also counts how the atoms share the space.", "Our own script averages the atoms' charges, and gives any maximum of the density on a bond between two like atoms of a non-metal or metalloid to those atoms.", "Electrons between the atoms, as in an electride, count as an atom's unless the density has a maximum there.", "The remaining notes are on the crystal's structure and ground state.", "r²SCAN can give a metal moments that are too large, or that the real one lacks, and can choose the wrong order."], "caution": "The crystal's structure or ground state is in some doubt; see the notes after the results.", "structure": {"cell": {"a": 4.089, "b": 9.058, "c": 4.083}, "sites": [["V", "2a", 0, 0, 0], ["Fe", "4i", 0, 0.3288, 0], ["Fe", "4j", 0, 0.1719, 0.5], ["Rh", "2c", 0.5, 0, 0.5]], "relaxed_in": "r²SCAN", "starting_structure": "a calculated one from the Alexandria database"}, "values": {"mean_charges_e": {"V": 0.92, "Fe": 0.03, "Rh": -1.02}, "charges_of_unlike_sites_e": {"Fe1": 0.0, "Fe2": 0.05}, "mean_basin_volumes_Å3": {"V": 10.4, "Fe": 12.0, "Rh": 17.3}}, "ground_state": {"method": "r²SCAN", "program": "our DFT code", "energy_above_hull_meV_per_atom": 0, "magnetic_order": "ferrimagnetic"}, "notes_on_the_results": {"notes": ["The remaining notes are on the crystal's structure and ground state.", "The ground state leaves out spin–orbit coupling, which is strong on Rh, and can change or remove the moments, and with them the order and any gap."]}, "run_times": {"this_property": ["Our DFT code, r²SCAN single point with Bader charges (6 atoms, 1,152 k-points, spin-polarised): 1.7 min on 4 vCPUs (AMD EPYC)."]}}